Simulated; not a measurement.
{"formula": "CaRh4As2", "space_group": "P4_2/mnm", "property": "optical response and colour of a metal", "method": {"name": "r²SCAN", "program": "dft", "known_error": "In our tests on 21 metals, its reflectance near 633 nm missed the measured one by 4 percentage points in the median, but by 19 to 28 in copper, TiN and AuAl₂, and in an earlier test by 38 in VN."}, "notes": ["The spectrum is that of independent particles, without local fields or spin–orbit coupling. The free electrons' damping isn't calculated, but taken as 0.1 eV. The transitions between bands are smeared by 0.1 eV, and their lifetimes, which would smooth peaks and dips, are left out.", "A reflectance is a flat surface's at normal incidence, and the colour is that of its mirror reflection in daylight. They and ε are means over polarisations. The film is free-standing and has that mean ε, and the sunlight is AM1.5G. The sphere is far smaller than the wavelength, and a value for a range is a mean over photon energy.", "The lowest plasmon is taken as the first energy at which ε₁ rises through zero with an ε₂ under 2, or under 5 if that zero is sharp. The strongest peak of energy loss can lie far higher. Over 8 eV ε₁ often grazes zero, so the plasmon can be many eV wide, and another zero could have counted. Its energy hasn't been tested against measurement."], "structure": {"cell": {"a": 7.727, "c": 3.803}, "sites": [["Ca", "2a", 0, 0, 0], ["Rh", "8i", 0.1659, 0.5738, 0], ["As", "4f", 0.2692, 0.2692, 0]], "relaxed_in": "r²SCAN", "starting_structure": "a calculated one from the Alexandria database"}, "values": {"unscreened_plasma_energy_of_free_electrons_eV": 4.02, "least_unscreened_plasma_energy_over_polarisations_eV": 2.96, "polarisation_of_plasmon_and_onset": "along c", "lowest_plasmon_eV": 15.99, "interband_onset_eV": null, "reflectance_percent": {"450 nm": 58, "550 nm": 64, "633 nm": 65, "650 nm": 64}, "permittivity_at_633_nm": {"ε1": -8.0, "ε2": 29}, "interband_ε2": {"0.5 eV": 47, "0.75 eV": 36, "1 eV": 35, "1.25 eV": 35, "1.5 eV": 33, "2 eV": 28, "3 eV": 9.7, "5 eV": 6.3}, "plasmonic_quality_−ε1/ε2_at_633_nm": 0.27, "colour_CIELAB": {"L*": 84, "a*": -1, "b*": 5, "C*": 5}, "sunlight_absorbed_by_an_opaque_piece_percent": 38, "daylight_through_a_10_nm_film_percent": 20, "width_of_hyperbolic_range_eV": 0.0, "absorption_of_a_small_sphere_in_water_um2_per_um3": {"400 to 700 nm": 17, "700 to 1350 nm": 4.0}, "mean_interband_ε2_from_800_to_2500_nm": 36}, "ground_state": {"method": "r²SCAN", "program": "dft", "energy_above_hull_meV_per_atom": 35, "magnetic_order": "none"}, "notes_on_the_results": {"notes": ["The free electrons' plasma energy is 4.02 eV (3.0 across c and 5.6 along c). The plasmon is given for light polarised along c, where the crystal conducts best. That polarisation's ε₁ first rises through zero at 4.50 eV, but with an ε₂ of 5.8 that is too damped to count as a plasmon. The lowest zero that is sharp, or has little loss, is the plasmon at 15.99 eV.", "For light polarised along c, the ε₂ of the transitions between bands is already over 1 at 0.3 eV, the lowest energy that is looked at, so no onset is given. A clear window, in which it stays under 1 just above the plasmon, is looked for only where the plasmon lies under 5 eV.", "At 633 nm, depending on the polarisation, it reflects 66% across c and 64% along c, a contrast of 2 points.", "The absorption of a small sphere of it in water has no strong, clear peak between 0.5 and 5 eV, but rises to 59 μm² per μm³ by 5 eV. The sphere's plasmon needs ε₁ near −3.5 and a small ε₂.", "From 0.57 eV to 1.81 eV, ε₁ is negative for one polarisation and positive for another, and that is the widest of several such stretches. But to count as hyperbolic it has to be larger in size than ε₂ in both, and no such range is 0.05 eV wide. Within that stretch it comes nearest at 0.80 eV, where ε is 13 + 43i across c and −35 + 32i along c."]}, "run_times": {"this_property": ["r²SCAN single point with independent-particle optics (14 atoms, 252 k-points, 63-point k-mesh for the optics, 230 bands, k·p interpolation between the k-points): 2.2 min on 4 vCPUs (AMD EPYC)."]}}